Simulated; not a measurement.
{"formula": "CsSrTiI6", "space_group": "P1", "property": "band gap", "method": {"name": "HSE06, without phonons or spin–orbit coupling, but for the values that name the coupling", "program": "dft", "known_error": "In our tests on 44 magnetic insulators of 3d metals, HSE06 missed the measured gap, mostly an edge of absorption, by 0.7 eV on average, and was usually too wide."}, "notes": ["The least direct gap is taken within one spin.", "HSE06 can hold up moments and open a false gap in a compound that is really a metal, as many with one d electron or a mixed valence are.", "That is with the moments along c, and is only an estimate, since a magnet's band edges may be other states in the two methods.", "Coordinates of k are in the reciprocal axes of the conventional cell.", "The remaining notes are on the crystal's structure and ground state.", "r²SCAN+U+rVV10 can choose the wrong magnetic order, or give one to a crystal that really has none.", "A U can give moments to a compound with one d electron that really has none, as it does the metal SrVO₃, and VO₂, whose ions really pair.", "With a U, an order of the d orbitals can distort a crystal far more than it really does."], "caution": "The crystal's structure or ground state is in some doubt; see the notes after the results.", "structure": {"cell": {"a": 6.887, "b": 7.888, "c": 7.928, "alpha": 60.53, "beta": 89.4, "gamma": 89.48}, "sites": [["Cs", "1a", 0, 0, 0], ["Sr", "1a", 0.3617, 0.3347, 0.3287], ["Ti", "1a", 0.2747, 0.6717, 0.6633], ["I", "1a", 0.0249, 0.9962, 0.5423], ["I", "1a", 0.0265, 0.464, 0.9937], ["I", "1a", 0.027, 0.5474, 0.4627], ["I", "1a", 0.5033, 0.3357, 0.7314], ["I", "1a", 0.5055, 0.7365, 0.9184], ["I", "1a", 0.5058, 0.9252, 0.3327]], "relaxed_in": "r²SCAN+U+rVV10 (U = 1.4 eV on Ti)", "starting_structure": "a calculated one from the Alexandria database"}, "values": {"band_gap_eV": 2.36, "gap_type": "indirect, but nearly direct", "valence_top_at": "zone-boundary point k = (0, 0, 0.5)", "conduction_bottom_at": "Γ", "least_direct_gap_eV": 2.38, "least_direct_gap_at": "zone-boundary point k = (0, 0, 0.5)", "band_gap_with_spin_orbit_eV": 2.32, "sizes_of_the_largest_moments_within_atomic_spheres_μB": {"Ti": 0.93}}, "ground_state": {"method": "r²SCAN+U+rVV10", "program": "dft", "energy_above_hull_meV_per_atom": 61, "band_gap_eV": 1.54, "band_gap_with_spin_orbit_eV": 1.5, "magnetic_order": "ferromagnetic", "kind_of_order_is_decided_in_this_method": false}, "notes_on_the_results": {"notes": ["Both edges belong to the majority spin.", "The gap with spin–orbit coupling is HSE06's, less the 0.04 eV that the coupling takes from the gap in r²SCAN+U+rVV10 on this structure.", "The remaining notes are on the crystal's structure and ground state.", "The crystal's relaxation moved far from the starting structure.", "The crystal's relaxation began in space group P312 with 9 atoms in the primitive cell, and didn't keep that symmetry.", "The magnetic order is undecided, since the lowest states are too close to rank with confidence.", "The gap depends on the order: in r²SCAN+U+rVV10 and on the same k-points, another state, with opposed spins and no net moment, has a gap that is 0.09 eV wider."]}, "run_times": {"this_property": ["HSE06 single point with band energies (9 atoms, 3×3×3 k-mesh, bands at 7 k-points, spin-polarised): 2.9 min on 16 vCPUs (Intel Xeon)."]}}